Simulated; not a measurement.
{"formula": "K3B6O10Cl", "space_group": "R3m", "property": "the band gap in LAK, TASK, mTASK or HLE17, semilocal stand-ins for a hybrid", "method": {"name": "a meta-GGA made for gaps, starting from the crystal as relaxed in r²SCAN", "program": "VASP 6.6.1", "settings": {"functional": "TASK"}, "run_in": "TASK", "in_general": "Each meta-GGA is self-consistent on the ground state's structure and magnetic order, without spin–orbit coupling. In our tests against measured gaps, mean errors for s–p semiconductors and wide-gap insulators were: TASK +0.1 and −0.5 eV, mTASK +0.4 and +0.5, LAK −0.2 and −2.4, HLE17 −0.3 and −1.7, and r²SCAN −0.6 and −2.5. All were low for oxides with empty d shells, and TASK averaged −0.7 in oxides and fluorides. VASP gives the levels, and our own scripts find the band edges. Any check in GPAW calls Libxc through a wrapper of our own for LAK and HLE17, and makes some of its PAW files afresh."}, "structure": {"cell": {"a": 10.073, "c": 8.86}, "sites": [["K", "9b", 0.1538, 0.8462, 0], ["B", "9b", 0.1506, 0.8494, 0.5538], ["B", "9b", 0.246, 0.754, 0.3354], ["O", "3a", 0, 0, 0.6601], ["O", "9b", 0.2228, 0.7772, 0.4925], ["O", "18c", 0.0994, 0.4319, 0.257], ["Cl", "3a", 0, 0, 0.2098]], "relaxed_in": "r²SCAN", "starting_structure": "a measured one from the Crystallography Open Database"}, "values": {"band_gap_in_TASK_in_eV": 8.61, "excess_of_the_least_direct_gap_over_the_band_gap_in_TASK_in_eV": 0}, "notes_on_the_results": {"notes": ["Band gap in TASK, by VASP, on the structure that r²SCAN gave: 8.61 eV, direct, at Γ.", "Band gap in r²SCAN itself, by our DFT code in the ground state: 6.11 eV, direct, at Γ."]}, "run_times": {"this_calculation": ["VASP, TASK ground state and band-edge search (20 atoms, 54 k-points): 2.3 min on 16 vCPUs (AMD EPYC)."]}}